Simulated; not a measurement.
{"formula": "La8PdGa2", "space_group": "C2/m", "property": "plasma frequency and Fermi velocity", "method": {"name": "r²SCAN", "program": "The DFT code and BoltzTraP2 26.3.1", "known_error": "In our tests on 28 metals, its plasma frequencies missed the measured ones by 13% in the median and were mostly too high, most of all in the magnets Fe and FeSn, at 1.7 and 2.6 times the measured."}, "notes": ["BoltzTraP2 interpolated the bands from 1332 irreducible k-points. The sums over the Fermi surface are at 300 K, without spin–orbit coupling. The plasma frequency is Drude's, unscreened. All electrons are taken to have one mean free path λ, which isn't calculated. Correlations that make electrons heavier are left out."], "values": {"plasma_frequency_eV": 2.07, "rms_fermi_velocity_1e5_m_per_s": 2.64, "resistivity_times_mean_free_path_1e-16_ohm_m2": 32.0, "lowest_plasma_frequency_eV": 1.72, "highest_plasma_frequency_eV": 2.27, "resistivity_times_mean_free_path_along_best_axis_1e-16_ohm_m2": 27.8, "resistivity_times_mean_free_path_along_worst_axis_1e-16_ohm_m2": 43.6}, "structure": {"cell": {"a": 19.479, "b": 5.158, "c": 6.934, "beta": 104.39}, "sites": [["La", "4i", 0.091, 0, 0.4534], ["La", "4i", 0.1584, 0, 0.9691], ["La", "4i", 0.289, 0, 0.7047], ["La", "4i", 0.4803, 0, 0.2108], ["Pd", "2a", 0, 0, 0], ["Ga", "4i", 0.3182, 0, 0.2712]], "relaxed_in": "r²SCAN", "starting_structure": "a calculated one from the Alexandria database"}, "ground_state": {"method": "r²SCAN", "program": "dft", "energy_above_hull_meV_per_atom": 29, "magnetic_order": "none"}, "notes_on_the_results": {"notes": ["The plasma frequency is 2.27 eV at 12° from c, 2.18 along b and 1.72 at 12° from the normal to the bc plane, with a root mean square of 2.07. On their own k-mesh, these sums have 0.72 states per eV and atom at the Fermi level.", "The resistivity times λ is 27.8 × 10⁻¹⁶ Ω m² at 10° from c, 28.7 along b and 43.6 at 10° from the normal to the bc plane, with a harmonic mean of 32.0."]}, "run_times": {"this_property": ["r²SCAN single point with band energies, 7 runs (11 atoms, 144 k-points): from 20 s (bands at 69 k-points) to 51 s (bands at 1,332 k-points) on 16 vCPUs (AMD EPYC), summing to 4.2 min.", "BoltzTraP2, band interpolation and Boltzmann transport, 4 runs (11 atoms, 9 bands): from 2 s (69 irreducible k-points) to 7 s (1,332 irreducible k-points) on 4 vCPUs (AMD EPYC), summing to 15 s.", "Together these used 68 vCPU-minutes."]}}